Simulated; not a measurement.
{"formula": "Ba3Al4O9", "space_group": "P-1", "property": "spin–orbit splittings at the band edges", "method": {"name": "r²SCAN with spin–orbit coupling", "program": "dft", "known_error": "In our tests on 11 semiconductors with no atom heavier than tellurium, r²SCAN's split-off energies were typically 5% under the measured ones (in Carrier and Wei, arXiv:cond-mat/0403409), while its gaps are usually too narrow, and its spin splittings have had only one test against measurement (Sakano et al., arXiv:1205.3005)."}, "notes": ["The bands, and so the gap, were made self-consistent with spin–orbit coupling, with no atom moved.", "The crystal has an inversion, which with time reversal keeps every level twofold, so no band's spins are split.", "Coordinates of k are in the reciprocal axes of the conventional cell.", "The remaining notes are on the crystal's structure and ground state.", "The gap in r²SCAN is typically 20 to 30% too narrow, by our tests."], "structure": {"cell": {"a": 6.934, "b": 8.154, "c": 9.764, "alpha": 85.05, "beta": 73.61, "gamma": 73.7}, "sites": [["Ba", "2i", 0.0485, 0.0545, 0.1945], ["Ba", "2i", 0.1764, 0.5607, 0.1523], ["Ba", "2i", 0.3032, 0.2176, 0.4627], ["Al", "2i", 0.2607, 0.7221, 0.433], ["Al", "2i", 0.3338, 0.5581, 0.7323], ["Al", "2i", 0.414, 0.1848, 0.8057], ["Al", "2i", 0.4339, 0.8225, 0.9112], ["O", "2i", 0.0386, 0.7902, 0.371], ["O", "2i", 0.2044, 0.6995, 0.6196], ["O", "2i", 0.2317, 0.382, 0.7913], ["O", "2i", 0.2809, 0.0292, 0.8796], ["O", "2i", 0.2953, 0.6813, 0.8825], ["O", "2i", 0.3101, 0.2308, 0.1939], ["O", "2i", 0.3985, 0.5183, 0.3546], ["O", "2i", 0.4162, 0.7982, 0.0947], ["O", "2i", 0.4236, 0.8656, 0.3731]], "relaxed_in": "r²SCAN", "starting_structure": "a guess, made by putting other elements into another crystal's structure, and relaxing or resizing it with learned potentials"}, "values": {"r²SCAN_gap_without_the_coupling_eV": 4.42, "r²SCAN_gap_with_the_coupling_eV": 4.41, "valence_top_at": "near k = (0.46, 0.29, −0.08)", "conduction_bottom_at": "Γ", "valence_spin_splitting_meV": 0, "valence_spin_splitting_coefficient_α_eV_Å": 0, "conduction_spin_splitting_meV": 0, "conduction_spin_splitting_coefficient_α_eV_Å": 0}, "ground_state": {"method": "r²SCAN", "program": "dft", "energy_above_hull_meV_per_atom": 0, "magnetic_order": "none"}, "notes_on_the_results": {"notes": ["Without the coupling, neither edge is a threefold level that lies clear of the other bands, so no split-off energy is given."]}, "run_times": {"this_property": ["r²SCAN+SOC single point with band energies (32 atoms, 24 k-points, with a search for the band edges over many further k-points): 42 s on 16 vCPUs (AMD EPYC)."]}}